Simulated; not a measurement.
{"series": "Ions by the loss of Cl from FeClₙ, in the gas", "what_changes": "the number of Cl ligands, n", "about": "These values are gathered from the members' own records, and the series may have further members that aren't given here. A pair of members is compared in the methods that have both. The methods disagree on it if two put it in opposite orders, each by more than any stated margin, and it's otherwise too close to tell if one is within that margin. Signs are counted likewise. A percentage is null where the mean size is within the margin. Agreement between methods doesn't show that they're right.", "quantities": [{"quantity": "the threshold at 0 K of dissociative attachment, with the electron on what is lost, in eV", "methods_and_checks": ["A threshold is the least energy that an electron has to bring for the parts at rest, with no barrier or resonance calculated, and a negative one means that the step gives out energy. Single points in PySCF, in a triple-zeta basis with diffuse functions (quadruple zeta for CCSD(T)), on ωB97X-D3(BJ) structures, with a shared spin–orbit shift and, unless the value is vertical, zero-point energy. A member may never have been made. Each ion has the lowest form that any start reached. Other isomers weren't searched for, and may lie lower. Thresholds of attachment aren't checked against measurements."], "members": [{"member": "e⁻ + FeCl → Fe + Cl⁻", "note": "The methods disagree on the spin of FeCl: the quartet is lower in ωB97M-V, by up to 0.14 eV. The relaxed FeCl is taken as the sextet in every method.", "ωB97M-V": -0.25, "PBE0-D3(BJ)": 0.17, "r²SCAN-D4": 0.32, "B2GP-PLYP-D3(BJ)": -0.12, "CCSD(T)": -0.07}, {"member": "e⁻ + FeCl2 → FeCl + Cl⁻", "note": "The methods disagree on the spin of FeCl: the quartet is lower in ωB97M-V, by up to 0.14 eV. The relaxed FeCl is taken as the sextet in every method.", "ωB97M-V": 1.22, "PBE0-D3(BJ)": 1.12, "r²SCAN-D4": 1.17, "B2GP-PLYP-D3(BJ)": 1.11, "CCSD(T)": 1.16}, {"member": "e⁻ + FeCl3 → FeCl2 + Cl⁻", "note": "ωB97M-V is 0.35 eV from CCSD(T) for this value, so the main value is unsure.", "ωB97M-V": -1.44, "PBE0-D3(BJ)": -1.13, "r²SCAN-D4": -0.64, "B2GP-PLYP-D3(BJ)": -1.35, "CCSD(T)": -1.08}], "agreement": {"margin": 0.05, "all methods": {"on_each_member's_sign": {"agree": 2, "disagree": 1}, "on_each_pair's_order": {"agree": 3, "disagree": 0}}, "PBE0-D3(BJ) against ωB97M-V": {"on_each_member's_sign": {"agree": 2, "disagree": 1}, "on_each_pair's_order": {"agree": 3, "disagree": 0}, "mean_difference": 0.21, "mean_absolute_difference_as_percent_of_the_mean_size": 28.5, "mean_absolute_difference_in_changes_between_members_as_percent_of_their_mean_size": 19.5}, "r²SCAN-D4 against ωB97M-V": {"on_each_member's_sign": {"agree": 2, "disagree": 1}, "on_each_pair's_order": {"agree": 3, "disagree": 0}, "mean_difference": 0.44, "mean_absolute_difference_as_percent_of_the_mean_size": 48.8, "mean_absolute_difference_in_changes_between_members_as_percent_of_their_mean_size": 32.0}, "B2GP-PLYP-D3(BJ) against ωB97M-V": {"on_each_member's_sign": {"agree": 3, "disagree": 0}, "on_each_pair's_order": {"agree": 3, "disagree": 0}, "mean_difference": 0.0367, "mean_absolute_difference_as_percent_of_the_mean_size": 11.3, "mean_absolute_difference_in_changes_between_members_as_percent_of_their_mean_size": 9.0}, "CCSD(T) against ωB97M-V": {"on_each_member's_sign": {"agree": 3, "disagree": 0}, "on_each_pair's_order": {"agree": 3, "disagree": 0}, "mean_difference": 0.16, "mean_absolute_difference_as_percent_of_the_mean_size": 20.6, "mean_absolute_difference_in_changes_between_members_as_percent_of_their_mean_size": 15.8}}}, {"quantity": "the threshold at 0 K of dissociative ionisation, in eV", "methods_and_checks": ["A threshold is the least energy that an electron has to bring for the parts at rest, with no barrier or resonance calculated, and a negative one means that the step gives out energy. Single points in PySCF, in a triple-zeta basis with diffuse functions (quadruple zeta for CCSD(T)), on ωB97X-D3(BJ) structures, with a shared spin–orbit shift and, unless the value is vertical, zero-point energy. A member may never have been made. Each ion has the lowest form that any start reached. Other isomers weren't searched for, and may lie lower. The check that follows covers only the members that are marked as within it. On 16 measured thresholds of dissociative ionisation (of halomethanes, three hydrides and three carbonyls), ωB97M-V is off by a mean of 0.25 eV (2.1%), which passes the limit of 3% that was set beforehand, as do its trends."], "members": [{"member": "e⁻ + FeCl → Fe⁺ + Cl + 2 e⁻", "note": "The methods disagree on the spin of FeCl: the quartet is lower in ωB97M-V, by up to 0.14 eV. The relaxed FeCl is taken as the sextet in every method. The methods disagree on the spin of Fe⁺: the quartet is lower in ωB97M-V, by up to 0.13 eV. The relaxed Fe⁺ is taken as the sextet in every method.", "ωB97M-V": 11.41, "PBE0-D3(BJ)": 11.35, "r²SCAN-D4": 11.63, "B2GP-PLYP-D3(BJ)": 11.19, "CCSD(T)": 11.32}, {"member": "e⁻ + FeCl2 → FeCl⁺ + Cl + 2 e⁻", "ωB97M-V": 12.63, "PBE0-D3(BJ)": 12.61, "r²SCAN-D4": 12.71, "B2GP-PLYP-D3(BJ)": 12.6, "CCSD(T)": 12.69}, {"member": "e⁻ + FeCl3 → FeCl2⁺ + Cl + 2 e⁻", "ωB97M-V": 12.52, "PBE0-D3(BJ)": 12.45, "r²SCAN-D4": 12.54, "B2GP-PLYP-D3(BJ)": 12.43, "CCSD(T)": 12.54}], "agreement": {"margin": 0.05, "all methods": {"on_each_member's_sign": {"agree": 3, "disagree": 0}, "on_each_pair's_order": {"agree": 3, "disagree": 0}}, "PBE0-D3(BJ) against ωB97M-V": {"on_each_member's_sign": {"agree": 3, "disagree": 0}, "on_each_pair's_order": {"agree": 3, "disagree": 0}, "mean_difference": -0.05, "mean_absolute_difference_as_percent_of_the_mean_size": 0.4, "mean_absolute_difference_in_changes_between_members_as_percent_of_their_mean_size": 4.1}, "r²SCAN-D4 against ωB97M-V": {"on_each_member's_sign": {"agree": 3, "disagree": 0}, "on_each_pair's_order": {"agree": 3, "disagree": 0}, "mean_difference": 0.107, "mean_absolute_difference_as_percent_of_the_mean_size": 0.9, "mean_absolute_difference_in_changes_between_members_as_percent_of_their_mean_size": 16.4}, "B2GP-PLYP-D3(BJ) against ωB97M-V": {"on_each_member's_sign": {"agree": 3, "disagree": 0}, "on_each_pair's_order": {"agree": 3, "disagree": 0}, "mean_difference": -0.113, "mean_absolute_difference_as_percent_of_the_mean_size": 0.9, "mean_absolute_difference_in_changes_between_members_as_percent_of_their_mean_size": 15.6}, "CCSD(T) against ωB97M-V": {"on_each_member's_sign": {"agree": 3, "disagree": 0}, "on_each_pair's_order": {"agree": 3, "disagree": 0}, "mean_difference": -0.00333, "mean_absolute_difference_as_percent_of_the_mean_size": 0.5, "mean_absolute_difference_in_changes_between_members_as_percent_of_their_mean_size": 12.3}}}, {"quantity": "the threshold at 0 K of dissociative attachment, with the electron on what remains, in eV", "methods_and_checks": ["A threshold is the least energy that an electron has to bring for the parts at rest, with no barrier or resonance calculated, and a negative one means that the step gives out energy. Single points in PySCF, in a triple-zeta basis with diffuse functions (quadruple zeta for CCSD(T)), on ωB97X-D3(BJ) structures, with a shared spin–orbit shift and, unless the value is vertical, zero-point energy. A member may never have been made. Each ion has the lowest form that any start reached. Other isomers weren't searched for, and may lie lower. Thresholds of attachment aren't checked against measurements."], "members": [{"member": "e⁻ + FeCl → Fe⁻ + Cl", "note": "The methods disagree on the spin of FeCl: the quartet is lower in ωB97M-V, by up to 0.14 eV. The relaxed FeCl is taken as the sextet in every method.", "ωB97M-V": 3.23, "PBE0-D3(BJ)": 3.45, "r²SCAN-D4": 3.43, "B2GP-PLYP-D3(BJ)": 3.33, "CCSD(T)": 3.52}, {"member": "e⁻ + FeCl2 → FeCl⁻ + Cl", "ωB97M-V": 3.05, "PBE0-D3(BJ)": 3.12, "r²SCAN-D4": 3.07, "B2GP-PLYP-D3(BJ)": 3.12, "CCSD(T)": 3.05}, {"member": "e⁻ + FeCl3 → FeCl2⁻ + Cl", "note": "ωB97M-V is 0.46 eV from CCSD(T) for this value, so the main value is unsure. In the reference determinant of B2GP-PLYP-D3(BJ), FeCl2⁻ is a mixture of spins (⟨S²⟩ is 4.17, against 3.75 for a pure quartet), which makes B2GP-PLYP-D3(BJ) less sure.", "ωB97M-V": 0.02, "PBE0-D3(BJ)": 0.48, "r²SCAN-D4": 0.86, "B2GP-PLYP-D3(BJ)": 0.23, "CCSD(T)": 0.48}], "agreement": {"margin": 0.05, "all methods": {"on_each_member's_sign": {"agree": 2, "disagree": 0, "too_close_to_tell": 1}, "on_each_pair's_order": {"agree": 3, "disagree": 0}}, "PBE0-D3(BJ) against ωB97M-V": {"on_each_member's_sign": {"agree": 2, "disagree": 0, "too_close_to_tell": 1}, "on_each_pair's_order": {"agree": 3, "disagree": 0}, "mean_difference": 0.25, "mean_absolute_difference_as_percent_of_the_mean_size": 11.9, "mean_absolute_difference_in_changes_between_members_as_percent_of_their_mean_size": 12.1}, "r²SCAN-D4 against ωB97M-V": {"on_each_member's_sign": {"agree": 2, "disagree": 0, "too_close_to_tell": 1}, "on_each_pair's_order": {"agree": 3, "disagree": 0}, "mean_difference": 0.353, "mean_absolute_difference_as_percent_of_the_mean_size": 16.8, "mean_absolute_difference_in_changes_between_members_as_percent_of_their_mean_size": 25.5}, "B2GP-PLYP-D3(BJ) against ωB97M-V": {"on_each_member's_sign": {"agree": 2, "disagree": 0, "too_close_to_tell": 1}, "on_each_pair's_order": {"agree": 3, "disagree": 0}, "mean_difference": 0.127, "mean_absolute_difference_as_percent_of_the_mean_size": 6.0, "mean_absolute_difference_in_changes_between_members_as_percent_of_their_mean_size": 4.4}, "CCSD(T) against ωB97M-V": {"on_each_member's_sign": {"agree": 2, "disagree": 0, "too_close_to_tell": 1}, "on_each_pair's_order": {"agree": 3, "disagree": 0}, "mean_difference": 0.25, "mean_absolute_difference_as_percent_of_the_mean_size": 11.9, "mean_absolute_difference_in_changes_between_members_as_percent_of_their_mean_size": 14.3}}}]}